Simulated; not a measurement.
{"material": "Sc(0001) on Nb₂C(01−11) (anti-CdI₂ structure)", "family": "metal films on conducting carbides and nitrides", "design": {"metal": "Sc(0001)", "substrate": "Nb2C(01-11)"}, "interface": "Sc(0001) on Nb₂C(01−11) (anti-CdI₂ structure)", "metal_structure": "hcp", "model": "A clean film on a clean face, at 0 K. It is strained to a common cell with at least six of its atoms to a layer, and never to a smaller one or a multiple of that, even where the two lattices match, so it usually meets the face at many different sites. The work of adhesion is the work to part them, or twice the metal's surface energy if that is less. The contact angle follows from it by the Young–Dupré equation.", "method": "r²SCAN+rVV10 with PAW at 450 eV, in the DFT code. The learned potential PET-MAD searched for the face's reconstruction and the film's placing, and DFT relaxed the lowest that it found, with the ceramic's lower half held and the film's outer layers rigid. There is no dipole correction. Each material's crystal and surface energy, and an insulator's band edges, were calculated once beforehand, and aren't among this design's timed runs.", "check_against_measurements": {"summary": "The work of adhesion was compared with published wetting, mostly read at second hand (Samsonov 1980, Xiao 1996, Nicholas 1998, Frage 2002, and others). Nearly all is of liquid drops, whose works were divided by 0.78, the median ratio of the liquids' measured tensions to the calculated surface energies. Only six pairs on these crystals were scored, too few for a verdict. Changes between Ag, Cu, Co and Ni on TiN were 0.89 J/m² off, against 1.68 for predicting none. The one change of substrate was 2.7 J/m² off, against a single doubtful angle for Co on ZrN, so the least change is supported only for a change of metal. On TiN and TiC, Ag, Cu, Co and Sn came out 0.5 to 1.2 J/m² too high. Pairs that reacted in the laboratory or were disputed were left out, though some are allowed here, such as Co on TiC. The angle was not scored, and the height is unchecked. Those six are all on the rock salt structure. Two that were found later, Cu on Mo₂C and Ag on Ti₂SnC, were missed by 0.1 and 0.2 J/m². The second was calculated to wet fully, so its value is just twice silver's surface energy. The other structures are unchecked, as are films of Sb, Bi and compounds.", "properties": {"work of adhesion": {"bar": "missed, with an error in a change of 1.30 J/m² where at most 0.45 was allowed, on 4 independent changes where 8 were needed", "least_change_taken_as_resolved": "1.5 J/m²"}}}, "known_limit": "The work to part is the strained film's, while the metal's surface energy is the unstrained one. The contact angle, the cap on the work of adhesion and any interface energy therefore mix the two, and may be biased where the strain changes the film's area by over 5%, as it does in this cell. The size of that bias wasn't calculated.", "work_of_adhesion_J_per_m2": 3.0, "work_to_part_J_per_m2": 3.57, "work_to_part_before_sides_relax_J_per_m2": 3.82, "work_to_part_by_PET_MAD_J_per_m2": 3.21, "given_back_as_sides_relax_J_per_m2": {"film": 0.19, "ceramic": 0.06}, "contact_angle_degrees": 0, "metal_surface_energy_J_per_m2": 1.5, "ceramic_surface_energy_mean_of_both_faces_J_per_m2": 2.74, "first_layer_above_highest_ceramic_atom_angstrom": 2.3, "first_layer_to_nearest_ceramic_atom": {"Sc–Nb": {"least_angstrom": 2.78, "mean_angstrom": 2.93, "film_atoms": 7, "film_atoms_near_the_least": 6, "near_means_within_angstrom": 0.35}, "Sc–C": {"least_angstrom": 2.29, "mean_angstrom": 2.87, "film_atoms": 7, "film_atoms_near_the_least": 4, "near_means_within_angstrom": 0.35}}, "in_the_top_angstrom_of_a_cell_of_the_bare_face": "1 C and 2 Nb", "area_angstrom2": 70.8, "film_principal_strains": [0.0487, 0.0112], "angle_as_laid_between_film_shortest_in_plane_bond_and_face_shortest_repeat_degrees": 13.6, "k_mesh": [5, 2, 1], "crystals": ["Nb₂C is indexed in P-3m1, with a = 3.127 Å, c = 4.972 Å, as DFT relaxed it. It started from the Materials Project's entry mp-2318, which PET-MAD relaxed first."], "structure_relaxed_by_PET_MAD": {"cell_angstrom": [[1.563, 5.661, 0.0], [-10.944, 5.661, 0.0], [0.0, 0.0, 28.466]], "elements": ["Nb", "Nb", "Nb", "Nb", "C", "C", "C", "C", "Nb", "Nb", "Nb", "Nb", "Nb", "Nb", "Nb", "Nb", "C", "C", "C", "C", "Nb", "Nb", "Nb", "Nb", "Nb", "Nb", "Nb", "Nb", "C", "C", "C", "C", "Nb", "Nb", "Nb", "Nb", "Nb", "Nb", "Nb", "Nb", "C", "C", "C", "C", "Nb", "Nb", "Nb", "Nb", "Sc", "Sc", "Sc", "Sc", "Sc", "Sc", "Sc", "Sc", "Sc", "Sc", "Sc", "Sc", "Sc", "Sc", "Sc", "Sc", "Sc", "Sc", "Sc", "Sc", "Sc", "Sc", "Sc", "Sc", "Sc", "Sc", "Sc", "Sc"], "positions_angstrom": [[-6.254, 6.728, 5.521], [-3.127, 6.728, 5.521], [-9.381, 6.728, 5.521], [-1.564, 1.067, 5.521], [-7.818, 8.199, 5.5], [-4.691, 8.199, 5.5], [-0.0, 2.538, 5.5], [-3.127, 2.538, 5.5], [-6.254, 9.68, 5.826], [-4.69, 4.019, 5.826], [-9.38, 9.68, 5.826], [-1.563, 4.019, 5.826], [-7.817, 8.012, 7.8], [-4.69, 8.012, 7.8], [0.0, 2.35, 7.8], [-3.126, 2.35, 7.8], [-6.254, 9.547, 7.972], [-4.69, 3.886, 7.972], [-9.381, 9.547, 7.972], [-1.563, 3.886, 7.972], [-9.381, 5.413, 8.168], [-6.254, 5.413, 8.168], [0.0, 5.413, 8.168], [-3.127, 5.413, 8.168], [-6.255, 9.31, 10.159], [-4.685, 3.667, 10.16], [-9.386, 9.309, 10.157], [-1.56, 3.664, 10.155], [-9.389, 5.169, 10.367], [-6.255, 5.18, 10.383], [-0.004, 5.18, 10.383], [-3.126, 5.194, 10.383], [-7.826, 6.673, 10.51], [-4.7, 6.696, 10.508], [-0.001, 1.025, 10.501], [-1.563, 6.703, 10.495], [-9.409, 5.008, 12.534], [-6.231, 5.033, 12.55], [-0.018, 5.03, 12.561], [-3.096, 5.071, 12.55], [-7.854, 6.502, 12.762], [-4.711, 6.579, 12.838], [-0.036, 0.851, 12.726], [-1.576, 6.574, 12.743], [-6.35, 8.034, 12.793], [-3.14, 8.064, 12.788], [-9.445, 7.988, 12.82], [-1.579, 2.366, 12.8], [-12.668, 12.528, 15.092], [-11.89, 9.432, 15.247], [-9.39, 11.993, 15.046], [-15.932, 13.386, 15.184], [-13.728, 15.75, 15.168], [-19.334, 14.561, 15.261], [-17.074, 16.975, 15.04], [-14.173, 13.989, 17.82], [-13.316, 10.777, 17.815], [-10.838, 13.209, 17.828], [-17.502, 14.867, 17.808], [-16.656, 11.591, 17.8], [-9.934, 10.036, 17.833], [-18.432, 18.111, 17.796], [-12.738, 12.694, 20.374], [-11.845, 9.459, 20.374], [-9.388, 11.885, 20.374], [-16.088, 13.503, 20.374], [-13.631, 15.929, 20.374], [-19.438, 14.312, 20.374], [-16.982, 16.738, 20.374], [-14.153, 14.042, 22.966], [-13.259, 10.807, 22.966], [-10.802, 13.233, 22.966], [-17.503, 14.851, 22.966], [-16.609, 11.616, 22.966], [-9.909, 9.998, 22.966], [-18.396, 18.086, 22.966]]}, "structure_relaxed_by_DFT": {"cell_angstrom": [[1.563, 5.661, 0.0], [-10.944, 5.661, 0.0], [0.0, 0.0, 28.466]], "elements": ["Nb", "Nb", "Nb", "Nb", "C", "C", "C", "C", "Nb", "Nb", "Nb", "Nb", "Nb", "Nb", "Nb", "Nb", "C", "C", "C", "C", "Nb", "Nb", "Nb", "Nb", "Nb", "Nb", "Nb", "Nb", "C", "C", "C", "C", "Nb", "Nb", "Nb", "Nb", "Nb", "Nb", "Nb", "Nb", "C", "C", "C", "C", "Nb", "Nb", "Nb", "Nb", "Sc", "Sc", "Sc", "Sc", "Sc", "Sc", "Sc", "Sc", "Sc", "Sc", "Sc", "Sc", "Sc", "Sc", "Sc", "Sc", "Sc", "Sc", "Sc", "Sc", "Sc", "Sc", "Sc", "Sc", "Sc", "Sc", "Sc", "Sc"], "positions_angstrom": [[-6.254, 6.728, 5.521], [-3.127, 6.728, 5.521], [-9.381, 6.728, 5.521], [-1.564, 1.067, 5.521], [-7.818, 8.199, 5.5], [-4.691, 8.199, 5.5], [-0.0, 2.538, 5.5], [-3.127, 2.538, 5.5], [-6.254, 9.68, 5.826], [-4.69, 4.019, 5.826], [-9.38, 9.68, 5.826], [-1.563, 4.019, 5.826], [-7.817, 8.012, 7.8], [-4.69, 8.012, 7.8], [0.0, 2.35, 7.8], [-3.126, 2.35, 7.8], [-6.254, 9.547, 7.972], [-4.69, 3.886, 7.972], [-9.381, 9.547, 7.972], [-1.563, 3.886, 7.972], [-9.381, 5.413, 8.168], [-6.254, 5.413, 8.168], [0.0, 5.413, 8.168], [-3.127, 5.413, 8.168], [-6.247, 9.336, 10.164], [-4.684, 3.691, 10.152], [-9.383, 9.324, 10.158], [-1.569, 3.673, 10.158], [-9.378, 5.2, 10.35], [-6.245, 5.222, 10.365], [-0.002, 5.199, 10.361], [-3.128, 5.221, 10.371], [-7.812, 6.722, 10.508], [-4.686, 6.742, 10.513], [0.004, 1.056, 10.506], [-1.557, 6.726, 10.505], [-9.39, 5.072, 12.514], [-6.214, 5.111, 12.531], [0.002, 5.085, 12.54], [-3.092, 5.136, 12.558], [-7.821, 6.587, 12.755], [-4.69, 6.651, 12.793], [-0.008, 0.908, 12.713], [-1.55, 6.629, 12.727], [-6.295, 8.136, 12.786], [-3.102, 8.137, 12.73], [-9.418, 8.067, 12.792], [-1.55, 2.438, 12.762], [-12.628, 12.514, 15.03], [-11.898, 9.436, 15.201], [-9.372, 12.015, 14.993], [-15.858, 13.107, 15.102], [-13.786, 15.614, 15.134], [-19.325, 14.615, 15.208], [-17.084, 16.999, 14.986], [-14.182, 13.925, 17.758], [-13.379, 10.743, 17.716], [-10.88, 13.178, 17.736], [-17.502, 14.815, 17.713], [-16.711, 11.525, 17.716], [-9.973, 10.017, 17.754], [-18.481, 18.088, 17.702], [-12.746, 12.669, 20.276], [-11.852, 9.434, 20.276], [-9.396, 11.86, 20.276], [-16.096, 13.478, 20.276], [-13.639, 15.904, 20.276], [-19.446, 14.286, 20.276], [-16.99, 16.713, 20.276], [-14.16, 14.017, 22.868], [-13.267, 10.782, 22.868], [-10.81, 13.208, 22.868], [-17.511, 14.826, 22.868], [-16.617, 11.591, 22.868], [-9.917, 9.973, 22.868], [-18.404, 18.061, 22.868]]}, "work_of_adhesion_is_capped": "The calculated work to part is larger than the metal's own work of cohesion, so the work of adhesion is the latter. The work to part is the interface's, and a margin of under about 0.1 J/m² doesn't settle which would break first.", "run_times": ["search of a film's placings with PET-MAD (76 atoms): 31 s on 16 vCPUs (AMD EPYC).", "r²SCAN+rVV10 relaxation of a slab, 5 runs (28 to 76 atoms): 34 to 229 s each on 16 vCPUs (AMD EPYC, Intel Xeon)."]}